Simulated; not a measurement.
{"title": "Cl* + H* → HCl(g), at neighbouring atoms of two dimers in one row (Ge–Cl and Ge–H) on Ge(001)-2×1", "sort": "recombinative desorption", "process": "epitaxy on Ge from the vapour, or its doping, pretreatment or contamination", "equation": "Cl* + H* → HCl(g)", "surface": "Ge(001)-2×1: rows of dimers, eight to a cell. It is clean but for the reacting site. The site is neighbouring atoms of two dimers in one row (Ge and Ge), of which the first bears Cl and the second H. In the equation, * marks a group on the surface.", "series": [{"series": "recombinative desorption, as the crystal changes (reaction: Cl* + H* → HCl(g); face: (001)-2×1; cover of the other sites: none; site: neighbouring atoms of two dimers in one row)", "what_changes": "the crystal", "here": "Ge, at neighbouring atoms of two dimers in one row (Ge–Cl and Ge–H)"}, {"series": "recombinative desorption, as the reaction changes (crystal: Ge; face: (001)-2×1; cover of the other sites: none; site: neighbouring atoms of two dimers in one row)", "what_changes": "the reaction", "here": "Cl* + H* → HCl(g), at neighbouring atoms of two dimers in one row (Ge–Cl and Ge–H)"}, {"series": "recombinative desorption, as the site changes (reaction: Cl* + H* → HCl(g); crystal: Ge; face: (001)-2×1; cover of the other sites: none)", "what_changes": "the site", "here": "at neighbouring atoms of two dimers in one row (Ge–Cl and Ge–H)"}, {"series": "recombinative desorption, as the crystal changes (reaction: Cl* + H* → HCl(g); face: (001)-2×1; cover of the other sites: none; strain: that of growth on Ge; at neighbouring atoms of two dimers in one row (Ge–Cl and Ge–H))", "what_changes": "the crystal", "here": "Ge"}, {"series": "recombinative desorption, as the cover of the other sites changes (reaction: Cl* + H* → HCl(g); crystal: Ge; face: (001)-2×1; at neighbouring atoms of two dimers in one row (Ge–Cl and Ge–H))", "what_changes": "the cover of the other sites", "here": "none"}, {"series": "recombinative desorption, as the site's atoms change (reaction: Cl* + H* → HCl(g); crystal: Ge; face: (001)-2×1; cover of the other sites: none; site: neighbouring atoms of two dimers in one row)", "what_changes": "the site's atoms", "here": "at neighbouring atoms of two dimers in one row (Ge–Cl and Ge–H)"}, {"series": "recombinative desorption, as the strain changes (reaction: Cl* + H* → HCl(g); crystal: Ge; face: (001)-2×1; cover of the other sites: none; at neighbouring atoms of two dimers in one row (Ge–Cl and Ge–H))", "what_changes": "the strain", "here": "none"}, {"series": "recombinative desorption, as the top layers change (reaction: Cl* + H* → HCl(g); crystal: Ge; face: (001)-2×1; cover of the other sites: none; site: neighbouring atoms of two dimers in one row)", "what_changes": "the top layers", "here": "the crystal's own, at neighbouring atoms of two dimers in one row (Ge–Cl and Ge–H)"}, {"series": "recombinative desorption, as a guest atom changes (reaction: Cl* + H* → HCl(g); crystal: Ge; face: (001)-2×1; cover of the other sites: none; at neighbouring atoms of two dimers in one row (Ge–Cl and Ge–H))", "what_changes": "a guest atom", "here": "none"}], "method": {"slab": "The slab has 7 atomic layers, and was built at the bulk's r²SCAN+rVV10 lattice constants. Its lowest two layers are held, as is the underside's ending of H. The top's reconstruction and cover were chosen, and weren't tested against others. For this record DFT relaxed all but the 64 held atoms of the slab's 146 (Ge₁₁₂H₃₃Cl), in a periodic cell of 16.00 by 16.00 Å at 90° (2.56 nm²) that is 25 Å high.", "dft": "Plane-wave PAW DFT in our DFT code, with a cutoff of 510 eV (around which the plane waves fade out), the single k-point (0.25, 0.25), Gaussian smearing of 0.02 eV and a dipole correction. Each gas is one molecule in a box, at the same cutoff. Structures were converged on r²SCAN+rVV10's own forces, to 0.03 eV/Å unless a doubt says otherwise, by our optimiser, in which a learned potential only chooses the next point. Each energy is then a single point with a search for lower electronic states, magnetic ones included. The values in HSE06-D3(BJ), rev-vdW-DF2 and RPBE are such single points on r²SCAN+rVV10's structures, and not those methods' own minima or saddles. RPBE has no dispersion term, so can put a state that dispersion binds, as it does a large adsorbed molecule, far too high.", "search": "Paths were searched with the potential PET-MAD (PET-MAD-S 1.6, learned from r²SCAN without spin), with D3(BJ) added. From 1 choice of reacting atoms it relaxed 95 poses with the bonds half made, tried to climb from 1 of them to saddles, and drove the bonds from 10 other starts, and found 11 paths, repeats included. One of the lowest paths was then tried in DFT. Each saddle has a negative curvature in DFT, and was followed down on both sides. A lower path, or another reaction altogether, may exist.", "zero_point_terms": "They are harmonic, from the vibrations of 9 atoms at and around the reacting bonds, with all the others held. Each is for r²SCAN+rVV10's own states, and needn't suit a method whose value is between others."}, "known_errors": ["This sort of step missed our check against measurements. Against 6 measured barriers to the desorption of H₂ from Si, Ge and diamond, and of HCl and HBr from Ge, with zero-point terms added and the lowest of our mechanisms for each, r²SCAN+rVV10 was off by 0.33 eV on average (15% of their mean size), and too high in 4. On the same structures the error was 0.34 eV (15%) in HSE06-D3(BJ), 0.43 eV (19%) in rev-vdW-DF2, 0.49 eV (21%) in RPBE. Of 8 differences over 0.3 eV between those cases, r²SCAN+rVV10 had the right sign in 8, and was off by 0.63 eV (39%) on average. Most of the references rest on desorption peaks with an assumed prefactor, and are uncertain by about 15%. The largest misses, on diamond, are each for one mechanism. ", "In 94 random steps of this kind, a second search with two to four times the tries found a path more than 0.1 eV lower, or one with no barrier, in 6, where barriers averaged 1.0 eV. Six slower ones hadn't ended, and neither search can find a mechanism that wasn't among its routes.", "On our structures, mostly of non-metals, VASP's single points repeated 133 of r²SCAN+rVV10's barriers to 0.008 eV on average (1% of their mean size), and 159 reaction energies to 0.012 eV (1%). A finer k-mesh moved such values by under 0.01 eV on average (under 1%), and by 0.17 eV at most.", "Energies are electronic ones, extrapolated to no smearing, with no zero-point, thermal or entropy terms and no spin–orbit coupling. They hold for this slab and coverage, and the slab's size wasn't varied for this case."], "reacting_bonds": {"site_and_mechanism": "the two groups join and leave", "bonds_to_form": ["Cl146–H145"], "bonds_to_break": ["Ge15–H145"], "bonds_free_to_break_or_stay": ["Ge11–Cl146"]}, "outcome": "One saddle was found on the path. The path's largest rise is from the surface before the step to the products apart.", "values": [{"quantity": "barrier", "definition": "The energy of the saddle less that of the surface before the step.", "eV": {"r²SCAN+rVV10": 1.39, "HSE06-D3(BJ)": 1.38, "rev-vdW-DF2": 1.16, "RPBE": 1.2}, "agreement": "The slab's 3 methods with dispersion span 0.23 eV, or 17% of r²SCAN+rVV10's value.", "zero_point_term_to_add_eV": {"r²SCAN+rVV10": -0.07}}, {"quantity": "reverse barrier", "definition": "The energy of the saddle less that of the path's end.", "eV": {"r²SCAN+rVV10": 0.01, "HSE06-D3(BJ)": 0.06, "rev-vdW-DF2": 0.03, "RPBE": 0.06}, "agreement": "The slab's 3 methods with dispersion span 0.05 eV.", "zero_point_term_to_add_eV": {"r²SCAN+rVV10": -0.05}}, {"quantity": "largest rise", "definition": "Each method's own largest rise from one state to a later one, between the reactants and the products, among the states that it calculated. In r²SCAN+rVV10 it's from the surface before the step to the products apart.", "eV": {"r²SCAN+rVV10": 1.78, "HSE06-D3(BJ)": 1.71, "rev-vdW-DF2": 1.45, "RPBE": 1.2}, "agreement": "The slab's 3 methods with dispersion span 0.33 eV, or 19% of r²SCAN+rVV10's value.", "zero_point_term_to_add_eV": {"r²SCAN+rVV10": -0.06}}, {"quantity": "reaction energy", "definition": "The energy of the products apart less that of the surface before the step. It's negative where the step releases energy. The surface after is the lowest of 3 relaxed forms.", "eV": {"r²SCAN+rVV10": 1.78, "HSE06-D3(BJ)": 1.71, "rev-vdW-DF2": 1.45, "RPBE": 1.13}, "agreement": "The slab's 3 methods with dispersion agree on the sign, and span 0.33 eV, or 19% of r²SCAN+rVV10's value. RPBE, without dispersion, has the same sign as r²SCAN+rVV10.", "zero_point_term_to_add_eV": {"r²SCAN+rVV10": -0.06}}, {"quantity": "reaction energy before anything leaves", "definition": "The energy of the path's end less that of the surface before the step.", "eV": {"r²SCAN+rVV10": 1.38, "HSE06-D3(BJ)": 1.32, "rev-vdW-DF2": 1.13, "RPBE": 1.13}, "agreement": "The slab's 3 methods with dispersion agree on the sign, and span 0.25 eV, or 18% of r²SCAN+rVV10's value. RPBE, without dispersion, has the same sign as r²SCAN+rVV10.", "zero_point_term_to_add_eV": {"r²SCAN+rVV10": -0.03}}, {"quantity": "desorption energy of what leaves", "definition": "The energy of the products apart less that of the path's end. It includes the surface's relaxation afterwards, and no barrier to it was searched for.", "eV": {"r²SCAN+rVV10": 0.4, "HSE06-D3(BJ)": 0.39, "rev-vdW-DF2": 0.33, "RPBE": 0.0}, "agreement": "The slab's 3 methods with dispersion agree on the sign, and span 0.07 eV, or 18% of r²SCAN+rVV10's value.", "zero_point_term_to_add_eV": {"r²SCAN+rVV10": -0.03}}], "rate_constants": {"about": "log₁₀ of rates in s⁻¹ over one saddle at one site, by harmonic transition-state theory. Each takes its method's energies, and r²SCAN+rVV10's quantum vibrations of the atoms that the zero-point terms cover, with those under 50 cm⁻¹ raised to that. The spread is that of the methods with dispersion. It isn't the whole error, since tunnelling, other paths, anharmonic motion and the other atoms' entropy are left out. None is given where a barrier is too low for the theory, or from a molecule that the method binds by under 3kT. They haven't been checked against measurements, and aren't rates of growth or etching.", "tables": [{"of": "From the surface before the step over the saddle. The products lie above this saddle, so the whole step can be far slower.", "rates": [{"celsius": 300, "log10_per_second": {"r²SCAN+rVV10": 1.1, "HSE06-D3(BJ)": 1.2, "rev-vdW-DF2": 3.1, "RPBE": 2.8}, "spread_in_decades": 2.0}, {"celsius": 400, "log10_per_second": {"r²SCAN+rVV10": 2.8, "HSE06-D3(BJ)": 2.9, "rev-vdW-DF2": 4.6, "RPBE": 4.3}, "spread_in_decades": 1.8}, {"celsius": 500, "log10_per_second": {"r²SCAN+rVV10": 4.1, "HSE06-D3(BJ)": 4.2, "rev-vdW-DF2": 5.6, "RPBE": 5.4}, "spread_in_decades": 1.5}]}]}, "states": {"about": "All of these are r²SCAN+rVV10's, unless a key names another method. An atom's number is its place in the cell, and a bonded neighbour is any atom within about 1.3 times the sum of the covalent radii, which at a saddle can be a mere contact. Energies count from the surface before the step, with any arriving gas far away. An imaginary wavenumber is from DFT's curvature along a direction that the optimiser's model gave, so its size is a lower limit. Stiff vibrations are the harmonic ones above 1300 cm⁻¹, of the atoms around the reacting bonds alone. Bader's charges are left out where their basins were doubtful, and on a slab with covalent bonds between like atoms, where their signs can mislead. Löwdin's are on another scale, and are too positive by the electrons that their orbitals miss, as their mean shows. A slab's gap and edges are those of the whole thin slab at its k-points, surface states and underside included, so they aren't the material's own. Those points omit Γ, so they can overstate even the slab's gap, and serve only to compare states. Where a molecule has no bound empty level, its LUMO is a state of its box. The dipole is the whole cell's, and is positive where its positive end is on top.", "in_order": [{"state": "the surface before the step", "is": "a minimum", "energy_eV": 0.0, "lengths_Å": {"Cl146–H145": 4.08, "Ge15–H145": 1.53, "Ge11–Cl146": 2.21}, "stiff_vibrations_per_cm": [2068], "bonded_neighbours_Å": {"Ge11": "Cl146 2.21, Ge27 2.46, Ge23 2.47, Ge12 2.58", "Ge15": "H145 1.53, Ge27 2.45, Ge31 2.45, Ge16 2.50", "H145": "Ge15 1.53", "Cl146": "Ge11 2.21"}, "loewdin_charges_e": {"Ge11": 0.29, "Ge15": 0.11, "H145": 0.0, "Cl146": -0.29, "mean of all atoms": 0.03}, "gap_eV": {"r²SCAN+rVV10": 0.74, "HSE06-D3(BJ)": 1.08}, "band_edges_from_the_vacuum_eV": {"r²SCAN+rVV10": {"highest_filled": -5.29, "lowest_empty": -4.55}, "HSE06-D3(BJ)": {"highest_filled": -5.39, "lowest_empty": -4.31}}, "dipole_e_Å": -0.31}, {"state": "the path's start", "is": "a minimum", "energy_eV": 0.0, "lengths_Å": {"Cl146–H145": 4.08, "Ge15–H145": 1.53, "Ge11–Cl146": 2.21}}, {"state": "the saddle", "is": "a saddle", "energy_eV": 1.39, "lengths_Å": {"Cl146–H145": 1.45, "Ge15–H145": 2.02, "Ge11–Cl146": 2.6}, "angles_deg": {"Ge15–H145–Cl146": 160, "Ge11–Cl146–H145": 90}, "imaginary_wavenumber_per_cm": 132, "bonded_neighbours_Å": {"Ge11": "Ge27 2.46, Ge23 2.49, Ge12 2.57, Cl146 2.60", "Ge15": "Ge27 2.49, Ge16 2.50, Ge31 2.51", "H145": "Cl146 1.45", "Cl146": "H145 1.45, Ge11 2.60"}, "loewdin_charges_e": {"Ge11": 0.22, "Ge15": -0.13, "H145": 0.17, "Cl146": -0.12, "mean of all atoms": 0.03}, "gap_eV": {"r²SCAN+rVV10": 0.75, "HSE06-D3(BJ)": 1.1}, "dipole_e_Å": -0.12}, {"state": "the path's end", "is": "a minimum", "energy_eV": 1.38, "lengths_Å": {"Cl146–H145": 1.35, "Ge15–H145": 2.33, "Ge11–Cl146": 2.76}, "stiff_vibrations_per_cm": [2028], "bonded_neighbours_Å": {"Ge11": "Ge27 2.46, Ge23 2.47, Ge12 2.56, Cl146 2.76", "Ge15": "Ge27 2.51, Ge16 2.51, Ge31 2.52", "H145": "Cl146 1.35", "Cl146": "H145 1.35, Ge11 2.76"}, "loewdin_charges_e": {"Ge11": 0.21, "Ge15": -0.17, "H145": 0.22, "Cl146": -0.09, "mean of all atoms": 0.03}, "gap_eV": {"r²SCAN+rVV10": 0.75, "HSE06-D3(BJ)": 1.1}, "dipole_e_Å": -0.07}, {"state": "the surface after the step", "is": "a minimum", "bonded_neighbours_Å": {"Ge11": "Ge27 2.44, Ge23 2.44, Ge12 2.53", "Ge15": "Ge27 2.53, Ge31 2.53, Ge16 2.53"}, "loewdin_charges_e": {"Ge11": 0.2, "Ge15": -0.09, "mean of all atoms": 0.03}, "gap_eV": {"r²SCAN+rVV10": 0.72, "HSE06-D3(BJ)": 1.07}, "band_edges_from_the_vacuum_eV": {"r²SCAN+rVV10": {"highest_filled": -5.14, "lowest_empty": -4.41}, "HSE06-D3(BJ)": {"highest_filled": -5.23, "lowest_empty": -4.15}}, "dipole_e_Å": -0.1}, {"state": "the leaving gas", "is": "a molecule of HCl", "lengths_Å": {"Cl146–H145": 1.28}, "stiff_vibrations_per_cm": [2973], "bonded_neighbours_Å": {"H145": "Cl146 1.28", "Cl146": "H145 1.28"}, "loewdin_charges_e": {"H145": 0.28, "Cl146": -0.19, "mean of all atoms": 0.05}, "homo_lumo_gap_eV": {"r²SCAN+rVV10": 7.77, "HSE06-D3(BJ)": 8.29}}]}, "structures": {"about": "Positions in Å of the reacting groups and the atoms that hold them, with the vacuum along +z. The slab is periodic in its plane, so two bonded atoms may be printed a cell apart. The minima and saddles are r²SCAN+rVV10's.", "the path's start": "Ge11 8.84 7.97 15.31; Ge12 11.38 8.00 15.80; Ge15 8.73 11.99 15.27; Ge16 11.20 11.99 14.89; Ge23 8.11 5.92 14.14; Ge27 8.07 9.95 14.08; Ge31 8.06 14.01 14.06; H145 8.40 12.03 16.77; Cl146 7.82 8.03 17.27", "the saddle": "Ge11 8.93 8.08 15.08; Ge12 11.40 8.03 15.78; Ge15 8.65 11.89 15.58; Ge16 11.06 11.98 14.89; Ge23 8.08 5.91 14.19; Ge27 8.14 10.10 13.93; Ge31 8.06 13.88 14.16; H145 8.19 10.37 16.82; Cl146 7.98 9.01 17.31", "the path's end": "Ge11 8.95 8.03 15.01; Ge12 11.39 8.02 15.77; Ge15 8.63 11.93 15.64; Ge16 11.03 11.98 14.89; Ge23 8.08 5.88 14.16; Ge27 8.13 10.11 13.99; Ge31 8.07 13.87 14.14; H145 8.09 10.13 17.01; Cl146 7.89 8.87 17.42"}, "run_times": ["relaxations with the learned potential PET-MAD and D3(BJ) (146 atoms): 47 s on 8 vCPUs (AMD EPYC).", "r²SCAN+rVV10 relaxation in our DFT code, with the learned potential PET-MAD choosing the steps, 8 runs (144 to 148 atoms): 94 to 618 s each on 16 vCPUs (AMD EPYC, Intel Xeon).", "r²SCAN+rVV10 single point in our DFT code, with a search for lower electronic states, 10 runs (144 to 146 atoms): 179 to 1,254 s each on 16 vCPUs (AMD EPYC, AMD EPYC 9755).", "search for the step's paths with the learned potential PET-MAD and D3(BJ) (146 atoms): 328 s on 16 vCPUs (Intel Xeon).", "r²SCAN+rVV10 search for saddles and their ends in our DFT code, with the learned potential PET-MAD choosing the steps (146 atoms): 1,296 s on 16 vCPUs (AMD EPYC).", "r²SCAN+rVV10 relaxation of a molecule in our DFT code, with the learned potential PET-MAD choosing the steps (2 atoms): 12 s on 8 vCPUs (AMD EPYC).", "r²SCAN+rVV10 single point of a molecule in our DFT code, with a search for lower electronic states (2 atoms): 14 s on 8 vCPUs (AMD EPYC).", "rev-vdW-DF2 single point of a molecule in our DFT code, with a search for lower electronic states (2 atoms): 9 s on 8 vCPUs (AMD EPYC).", "RPBE single point of a molecule in our DFT code, with a search for lower electronic states (2 atoms): 5 s on 8 vCPUs (AMD EPYC).", "HSE06-D3(BJ) single point of a molecule in our DFT code, with a search for lower electronic states (2 atoms): 14 s on 8 vCPUs (AMD EPYC).", "rev-vdW-DF2 single point in our DFT code, with a search for lower electronic states (146 atoms): 126 s on 16 vCPUs (AMD EPYC).", "RPBE single point in our DFT code, with a search for lower electronic states (146 atoms): 179 s on 16 vCPUs (AMD EPYC).", "HSE06-D3(BJ) single point in our DFT code, with a search for lower electronic states (146 atoms): 38 s on one H200.", "rev-vdW-DF2 single points on 3 structures in our DFT code, with a search for lower electronic states (146 atoms): 412 s on 16 vCPUs (AMD EPYC).", "RPBE single points on 3 structures in our DFT code, with a search for lower electronic states (146 atoms): 358 s on 16 vCPUs (AMD EPYC).", "HSE06-D3(BJ) single points on 3 structures in our DFT code, with a search for lower electronic states (146 atoms): 114 s on one H200.", "r²SCAN+rVV10 force constants by finite differences in our DFT code, 4 runs (144 to 146 atoms): 898 to 1,249 s each on 16 vCPUs (AMD EPYC).", "r²SCAN+rVV10 force constants by finite differences in our DFT code (2 atoms): 19 s on 8 vCPUs (AMD EPYC)."]}